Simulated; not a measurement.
{"formula": "Sr2MgH6", "space_group": "P-3m1", "property": "Bader charges", "method": {"name": "r²SCAN, with Bader's analysis of the density", "program": "our DFT code", "known_error": "In our tests on over 100 crystals, our DFT code's and VASP's mean charges of an element differed by 0.01 e in the median, and by about 0.3 e at most, in perchlorates, where our DFT code's match a calculation with all the electrons."}, "notes": ["A Bader charge is not an oxidation state: in a salt it's usually smaller, and in an alloy it also counts how the atoms share the space.", "Our own script averages the atoms' charges, and gives any maximum of the density on a bond between two like atoms of a non-metal or metalloid to those atoms.", "The remaining notes are on the crystal's structure and ground state.", "The gap in r²SCAN is typically 20 to 30% too narrow, by our tests."], "values": {"mean_charges_e": {"Sr": 1.49, "Mg": 1.65, "H": -0.77}, "mean_basin_volumes_Å3": {"Sr": 18.1, "Mg": 5.7, "H": 11.1}}, "structure": {"cell": {"a": 5.471, "c": 4.187}, "sites": [["Sr", "2d", "1/3", "2/3", 0.2636], ["Mg", "1a", 0, 0, 0], ["H", "6i", 0.1767, 0.8233, 0.7652]], "relaxed_in": "r²SCAN", "starting_structure": "a calculated one from the Materials Project"}, "ground_state": {"method": "r²SCAN", "program": "our DFT code", "energy_above_hull_meV_per_atom": 5, "magnetic_order": "none"}, "run_times": {"this_property": ["Our DFT code, r²SCAN single point with Bader charges (9 atoms, 432 k-points): 6 s on 4 vCPUs (AMD EPYC)."]}}